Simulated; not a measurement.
{"formula": "Cs2GeSe4", "space_group": "C2/m", "property": "large polarons", "method": {"name": "r²SCAN+rVV10, by Fröhlich's model and Feynman's solution of it, from the band masses, the Born charges and the vibrations at Γ, with the response to a field in r²SCAN", "program": "dft", "known_error": "In our tests on six simple semiconductors and halides, the electrons' coupling lay within 20% of the value that follows from measurements in five (listed by Devreese, arXiv:cond-mat/0004497) and was half of it in CuCl (whose measured phonon we took from memory), and holes, edges of d or f bands and compounds of Pb, Bi or Po weren't tested."}, "notes": ["Spin–orbit coupling is left out. Where an edge is made of the levels of Se, other than s levels, it can change that carrier's mass severalfold, and the other values change with the mass.", "Masses are in electron masses, at the polar phonons' energy from each band edge, and α is the Fröhlich coupling. The model leaves out short-range forces, which can trap a carrier whatever its α.", "Here k is in the reciprocal vectors of the cell that is given.", "The remaining notes are on the crystal's structure and ground state.", "The gap in r²SCAN+rVV10 is typically 20 to 30% too narrow, by our tests."], "caution": "The crystal's structure or ground state is in some doubt; see the notes after the results.", "values": {"electron_frohlich_coupling": null, "electron_polaron_binding_meV": null, "electron_polaron_mass_m_e": null, "hole_frohlich_coupling": 2.98, "hole_polaron_binding_meV": 44, "hole_polaron_mass_m_e": 2.1, "mean_longitudinal_polar_phonon_meV": 14}, "structure": {"cell": {"a": 15.293, "b": 7.615, "c": 10.082, "beta": 121.8}, "sites": [["Cs", "4i", 0.0897, 0, 0.3555], ["Cs", "4i", 0.3407, 0, 0.2157], ["Ge", "4i", 0.3415, 0, 0.7966], ["Se", "4i", 0.182, 0, 0.7689], ["Se", "4i", 0.3736, 0, 0.5995], ["Se", "8j", 0.0863, 0.2489, 0.0319]], "relaxed_in": "r²SCAN+rVV10", "starting_structure": "a calculated one from the Materials Project"}, "ground_state": {"method": "r²SCAN+rVV10", "program": "dft", "energy_above_hull_meV_per_atom": 0, "magnetic_order": "none"}, "notes_on_the_results": {"notes": ["ε∞ is 4.26 and ε₀ is 6.75, and 1/ε∞ − 1/ε₀, as a mean over directions, is 0.0870. The longitudinal polar modes that screen most lie between 8 and 34 meV. One mean stands for them only roughly.", "Electrons, at a point near k = (0.17, 0, 0.01): the conductivity mass is 0.75, and α uses ⟨√m⟩² = 0.91. Summed over the polar modes, α is 2.64, and with a mean phonon of 14 meV the length √(ħ/2mω) is 17.4 Å. The polaron is bound by 37.8 meV, and its mass is 1.5. With the band's anisotropy, the coupling adds to the polaron's mass, to first order, as α = 3.43 would in a round band. By direction and band, the masses run from about 0.37 to 3.4 or more, so one mass stands for them only roughly. The conductivity mass and the polaron's mass are unsure, since they depend on how the band is interpolated and averaged between the calculated directions. None of these numbers for the electrons counts as a value, since in r²SCAN+rVV10 another valley at a point near k = (0.46, 0, −0.61), or a flat stretch of the band, lies within 0.05 eV of their edge, and the model leaves that out.", "Holes, at the zone-boundary point k = (1, 0, 0): the conductivity mass is 0.81, and α uses ⟨√m⟩² = 1.2. Summed over the polar modes, α is 2.98, and with a mean phonon of 14 meV the length √(ħ/2mω) is 15.2 Å. The polaron is bound by 43.5 meV, and its mass is 2.1. With the band's anisotropy, the coupling adds to the polaron's mass, to first order, as α = 4.51 would in a round band. By direction and band, the masses run from about 0.32 to 5.2 or more, so one mass stands for them only roughly.", "Each band within 0.12 eV of an edge is calculated out to 0.4 Å⁻¹ from it, and interpolated smoothly between the calculated directions. The conductivity mass is from the carriers' mean squared speed in those bands, by Boltzmann's weights. Their kT is set to two fifths of the phonons' energy, so that a parabolic band's current would be carried at that energy.", "For the coupling and the range of masses, a band is taken as a parabola in each direction, which understates α and the polaron's mass where it flattens further out. Where it doesn't reach the phonons' energy, the parabola is fitted where it comes nearest to that, and is rough. In the coupling, a split-off band counts by its Boltzmann factor at 300 K, or is left out if it's over 0.04 eV away and flat in some direction. A polaron's mass is the conductivity mass times the factor that Feynman's whole solution gives for the ellipsoid that best fits its band.", "The remaining notes are on the crystal's structure and ground state.", "Learned potentials relaxed some other structures of this formula and put them higher, and DFT didn't calculate them, so one may still be lower."]}, "run_times": {"this_property": ["r²SCAN+rVV10 finite-difference Γ-point phonons with their ground state (14 atoms, 36 k-points): 2.7 min on 16 vCPUs (Intel Xeon).", "r²SCAN DFPT permittivity and Born charges with their ground state (14 atoms, 36 k-points, further k-points of its own for the field's response): 75 s on 16 vCPUs (AMD EPYC).", "r²SCAN+rVV10 single point with band energies, 4 runs (14 atoms, 24 k-points): from 7 s (bands at 15 k-points) to 54 s (bands at 105 k-points) on 16 vCPUs, summing to 1.8 min.", "r²SCAN+rVV10 single point with band energies (14 atoms, 24 k-points, bands at 1 k-point): 14 s on 4 vCPUs (AMD EPYC).", "Together these used 93 vCPU-minutes."]}}